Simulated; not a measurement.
{"formula": "LiCrCl4", "space_group": "Imma", "property": "Bader charges", "method": {"name": "r²SCAN+U (U = 1 eV on Cr), with Bader's analysis of the density", "program": "our DFT code", "known_error": "In our tests on over 100 crystals, our DFT code's and VASP's mean charges of an element differed by 0.01 e in the median, and by about 0.3 e at most, in perchlorates, where our DFT code's match a calculation with all the electrons."}, "notes": ["Sites are numbered by element in the order of the structure's list, and are given only where an element's atoms differ by 0.05 e or more.", "A Bader charge is not an oxidation state: in a salt it's usually smaller, and in an alloy it also counts how the atoms share the space.", "Our own script averages the atoms' charges, and gives any maximum of the density on a bond between two like atoms of a non-metal or metalloid to those atoms.", "The remaining notes are on the crystal's structure and ground state.", "In our tests on five chlorides and bromides, the gap in r²SCAN with a U was up to 1.5 eV too narrow.", "r²SCAN+U can choose the wrong magnetic order, or give one to a crystal that really has none."], "values": {"mean_charges_e": {"Li": 0.91, "Cr": 1.66, "Cl": -0.64}, "charges_of_unlike_sites_e": {"Cl1": -0.6, "Cl2": -0.69}, "mean_basin_volumes_Å3": {"Li": 3.5, "Cr": 9.2, "Cl": 28.9}}, "structure": {"cell": {"a": 6.999, "b": 7.249, "c": 10.207}, "sites": [["Li", "4a", 0, 0, 0], ["Cr", "4c", 0.25, 0.25, 0.25], ["Cl", "8h", 0, 0.025, 0.253], ["Cl", "8i", 0.2438, 0.25, 0.022]], "relaxed_in": "r²SCAN+U (U = 1 eV on Cr)", "starting_structure": "a calculated one from the Alexandria database"}, "ground_state": {"method": "r²SCAN+U", "program": "our DFT code", "energy_above_hull_meV_per_atom": 28, "magnetic_order": "antiferromagnetic"}, "run_times": {"this_property": ["Our DFT code, r²SCAN+U single point with Bader charges (24 atoms, 72 k-points, spin-polarised): 30 s on 16 vCPUs (AMD EPYC)."]}}